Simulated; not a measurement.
{"formula": "Rb2In2SnO6", "space_group": "C2/m", "property": "spin–orbit splittings at the band edges", "method": {"name": "r²SCAN with spin–orbit coupling", "program": "dft", "known_error": "In our tests on 11 semiconductors with no atom heavier than tellurium, r²SCAN's split-off energies were typically 5% under the measured ones (in Carrier and Wei, arXiv:cond-mat/0403409), while its gaps are usually too narrow, and its spin splittings have had only one test against measurement (Sakano et al., arXiv:1205.3005)."}, "notes": ["The bands, and so the gap, were made self-consistent with spin–orbit coupling, with no atom moved.", "The crystal has an inversion, which with time reversal keeps every level twofold, so no band's spins are split.", "Coordinates of k are in the reciprocal axes of the conventional cell.", "The remaining notes are on the crystal's structure and ground state.", "The gap in r²SCAN is typically 20 to 30% too narrow, by our tests."], "values": {"r²SCAN_gap_without_the_coupling_eV": 2.86, "r²SCAN_gap_with_the_coupling_eV": 2.86, "valence_top_at": "near k = (0.29, 1, −0.23)", "conduction_bottom_at": "Γ", "valence_spin_splitting_meV": 0, "valence_spin_splitting_coefficient_α_eV_Å": 0, "conduction_spin_splitting_meV": 0, "conduction_spin_splitting_coefficient_α_eV_Å": 0}, "structure": {"cell": {"a": 5.651, "b": 9.738, "c": 6.855, "beta": 106.56}, "sites": [["Rb", "4g", 0, 0.169, 0], ["In", "4h", 0, 0.3345, 0.5], ["Sn", "2c", 0, 0, 0.5], ["O", "4i", 0.2601, 0, 0.3348], ["O", "8j", 0.2156, 0.1609, 0.6661]], "relaxed_in": "r²SCAN", "starting_structure": "a guess, made by putting other elements into another crystal's structure, and relaxing or resizing it with learned potentials"}, "ground_state": {"method": "r²SCAN", "program": "dft", "energy_above_hull_meV_per_atom": 0, "magnetic_order": "none"}, "notes_on_the_results": {"notes": ["Without the coupling, neither edge is a threefold level that lies clear of the other bands, so no split-off energy is given."]}, "run_times": {"this_property": ["r²SCAN+SOC single point with band energies (11 atoms, 48 k-points, with a search for the band edges over many further k-points): 12 s on 16 vCPUs (Intel Xeon)."]}}